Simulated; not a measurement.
{"formula": "KCu2Mg2V3O12", "space_group": "C2/c", "property": "refractive index and optical absorption", "method": {"name": "r²SCAN by independent particles, moved to HSE06's gap, without excitons, local fields, phonons or spin–orbit coupling", "program": "dft", "known_error": "We have no test on magnets, and in our tests on 54 other crystals with direct gaps over 1.2 eV, it missed the refractive index measured below the gap by 3% on average."}, "notes": ["The onsets share the error of HSE06's gap. In our tests on nine magnetic oxides of copper, HSE06's gap was always wider than the measured one, by 1.4 eV on average.", "Coordinates of k are in the reciprocal axes of the conventional cell.", "The remaining notes are on the crystal's structure and ground state.", "r²SCAN can choose the wrong magnetic order, or give one to a crystal that really has none."], "caution": "Some of these results are doubtful; see the notes after them.", "structure": {"cell": {"a": 12.076, "b": 12.589, "c": 6.974, "beta": 112.55}, "sites": [["K", "4e", 0, 0.0073, 0.25], ["Cu", "4e", 0, 0.4949, 0.25], ["Cu", "4e", 0, 0.7327, 0.25], ["Mg", "8f", 0.213, 0.16, 0.622], ["V", "4e", 0, 0.2849, 0.25], ["V", "8f", 0.2344, 0.1206, 0.1184], ["O", "8f", 0.0378, 0.2088, 0.4666], ["O", "8f", 0.1092, 0.3798, 0.2675], ["O", "8f", 0.1114, 0.3894, 0.8265], ["O", "8f", 0.1541, 0.1753, 0.8748], ["O", "8f", 0.1798, 0.0017, 0.6115], ["O", "8f", 0.2172, 0.1869, 0.3191]], "relaxed_in": "r²SCAN", "starting_structure": "a measured one from the Crystallography Open Database"}, "values": {"refractive_index_at_long_wavelengths": 1.96, "electronic_permittivity": 3.83, "refractive_index_at_589_nm": 2.01, "refractive_index_at_589_nm_by_polarisation": {"at 23° from c": 1.94, "at 46° from a": 2.02, "along b": 2.06}, "birefringence_at_long_wavelengths": 0.11, "birefringence_at_589_nm": 0.125, "abbe_number": 27, "onset_of_direct_absorption_at_1_per_μm_eV": 3.61, "onset_above_band_gap_eV": 0.14, "onset_of_direct_absorption_at_10_per_μm_eV": 3.67, "direct_absorption_at_589_nm_per_μm": 0, "efficiency_of_an_ideal_solar_cell_0.5_μm_thick_by_direct_absorption_percent": 0.7}, "ground_state": {"method": "r²SCAN", "program": "dft", "energy_above_hull_meV_per_atom": 17, "magnetic_order": "antiferromagnetic"}, "notes_on_the_results": {"notes": ["Every transition is moved up by 2.45 eV, which makes the least direct gap 3.48 eV, as in HSE06. That is also its band gap, to within 0.02 eV.", "The transition across r²SCAN's least direct gap, at the zone-boundary point k = (1, 0, −0.5), is forbidden or nearly so: its Kane energy 2|p|²/m is under 0.01 eV. No transition at that point up to 3.0 eV higher has a mean Kane energy of 1 eV.", "Some polarisation reaches 1 per μm at 3.48 eV, and at 3.66 eV all of them do, a spread of 0.18 eV. The first polarisation lies along c and the last at 44° from c, 44° apart.", "Up to 10 eV, the mean ε₂, smoothed by 0.1 eV, has peaks of 0.76 at 3.7 eV, 4.6 at 6.9 eV and 5.2 at 9.6 eV.", "The shift exceeds the gap that it corrects, so the strength of the absorption near the edge is uncertain. Where that absorption is strong, the index is uncertain too, even at long wavelengths. In a magnet one shift for all transitions is crude, and those within an ion's own shell, which colour many such crystals, are missing.", "The remaining notes are on the crystal's structure and ground state.", "Without a U, the gap in r²SCAN of a compound with moments on an open d shell can be several times too narrow."]}, "run_times": {"this_property": ["HSE06 single point with band energies (40 atoms, 18 k-points, bands at 6 k-points, spin-polarised): 99 s on 32 vCPUs (AMD EPYC).", "r²SCAN single point with independent-particle optics (40 atoms, 72 k-points, 36-point k-mesh for the optics, 318 bands, k·p interpolation between the k-points, spin-polarised): 2.8 min on 16 vCPUs (AMD EPYC).", "r²SCAN single point with independent-particle optics (40 atoms, 72 k-points, 1 k-point for the optics, 80 empty bands, spin-polarised): 2.8 min on 16 vCPUs (AMD EPYC).", "Together these used 2.4 vCPU-hours."]}}